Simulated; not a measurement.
{"formula": "ZrSi64", "space_group": "P-43m", "property": "a calculation that gave no result", "of": {"calculation": "the phonons' Boltzmann equation", "settings": {"functional": "r2SCAN", "temperature": 300, "grain": 100}}, "method": {"name": "the phonons' Boltzmann equation, for the crystal as relaxed in r²SCAN", "program": "dft"}, "notes": ["The remaining notes are on the crystal's structure and ground state.", "r²SCAN can give a metal moments that are too large, or that the real one lacks, and can choose the wrong order."], "structure": {"cell": {"a": 10.927}, "sites": [["Zr", "1a", 0, 0, 0], ["Si", "4e", 0.1332, 0.1332, 0.1332], ["Si", "4e", 0.2553, 0.2553, 0.2553], ["Si", "4e", 0.6251, 0.6251, 0.6251], ["Si", "4e", 0.7498, 0.7498, 0.7498], ["Si", "6f", 0.2573, 0, 0], ["Si", "6g", 0.2502, 0.5, 0.5], ["Si", "12h", 0.2501, 0.5, 0], ["Si", "12i", 0.126, 0.126, 0.6239], ["Si", "12i", 0.3762, 0.3762, 0.1237]], "relaxed_in": "r²SCAN", "starting_structure": "a calculated one from the Open Quantum Materials Database"}, "ground_state": {"method": "r²SCAN", "program": "dft", "energy_above_hull_meV_per_atom": 64, "magnetic_order": "ferromagnetic"}, "notes_on_the_results": {"notes": ["The conductivity isn't settled, since in 2 of the first 2 pairs of displaced supercells the electrons settled with other magnetic moments than the crystal's at rest. The supercells have other k-points and another smearing than the ground state, which can change a metal's moments too."]}, "run_times": {"this_calculation": ["Drawing of randomly displaced supercells: 3 s on 4 vCPUs (AMD EPYC).", "r²SCAN single point, 2 runs (325 atoms, 4 k-points, spin-polarised): 7.3 to 19 min each on 32 vCPUs (AMD EPYC).", "r²SCAN single point, 2 runs (195 atoms, 6 k-points, spin-polarised): 4.8 to 6.8 min each on 16 vCPUs (AMD EPYC).", "Together these used 17 vCPU-hours."]}}